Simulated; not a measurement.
{"formula": "SrCa5S6", "space_group": "C2/m", "property": "point defect", "of": {"defect": "Ca on Sr's site"}, "method": {"name": "DD-RSH-CAM supercell at one k-point, with the atoms held where r²SCAN left them after a search in PBEsol, and corrected for its size", "program": "VASP 6.6.1, with our DFT code for the band gap and the permittivities, and pydefect 0.10.1 for the correction"}, "notes": ["An electron that might trap itself beside it wasn't sought. This Ca has no valence electron left to give once the defect's charge is 0, so at +2 the further holes are on the host's atoms. Only the nearest neighbours are listed, so longer bonds may be left out.", "The remaining notes are on the crystal's structure and ground state.", "The gap in r²SCAN is typically 20 to 30% too narrow, by our tests."], "caution": "Some of these results are doubtful; see the notes after them.", "values": {"host_band_gap_eV": 4.23, "stable_charges": [2, 0], "further_charges_may_be_stable": true, "transition_levels": [{"charges": "+2/0", "above_valence_band_eV": 0.13, "below_conduction_band_eV": 4.1}]}, "structure": {"cell": {"a": 7.053, "b": 12.215, "c": 7.05, "beta": 109.49}, "sites": [["Sr", "2a", 0, 0, 0], ["Ca", "2d", 0, 0.5, 0.5], ["Ca", "4g", 0, 0.3331, 0], ["Ca", "4h", 0, 0.1664, 0.5], ["S", "4i", 0.2561, 0, 0.7447], ["S", "8j", 0.2446, 0.3294, 0.746]], "relaxed_in": "r²SCAN", "starting_structure": "a calculated one from the Alexandria database"}, "ground_state": {"method": "r²SCAN", "program": "our DFT code", "energy_above_hull_meV_per_atom": 10, "magnetic_order": "none"}, "notes_on_the_results": {"notes": ["Charges from +2 to −2 were calculated, in a supercell of 48 atoms whose images lie 10.8 Å apart. There, at one mean-value k-point, away from Γ, VASP relaxed 16 defect structures with PBEsol, and then, with r²SCAN, the best at each charge that the defect held. A relaxation stops, often at its first step in the second functional, once it is predicted to gain under 4 meV more in the first or 8 meV in the second, and that gain is counted. One that runs out of steps may have up to 50 meV left. The size correction (after Kumagai and Oba) uses a static permittivity of 11.0.", "VASP then ran DD-RSH-CAM on two of the defect's structures and on the perfect cell, with the atoms held. Those are the states that were stable in r²SCAN or might become so, and the hybrid hasn't tested any other charge. The valence-band top is the perfect cell's highest level, moved by r²SCAN's step from its k-point to the true top, and the gap of 4.2 eV is DD-RSH-CAM's by our DFT code. DD-RSH-CAM's share of exact exchange falls from 100% at short range to 22% at long range, which is the inverse of the crystal's electronic permittivity, and is half way between at 0.4 Å.", "As the Fermi level rises through the gap, the defect's charge goes from +2 to 0. (+2/0) lies 0.13 eV above the valence-band top and 4.10 eV below the conduction-band bottom. It takes more than one electron at once, and there the charge +1 lies at most 0.13 eV higher (which is what a free hole adds to the charge of 0), so the size of any negative U isn't known. No negative state was found to be stable in the gap.", "Counting from the valence-band top, the study from r²SCAN's energies, in HSE06's gap of 3.4 eV, has no level in the gap.", "At a charge of 0, it has 6 S at 2.87 Å, where Sr had 6 S at 2.94 Å. At a charge of +2, it has 6 S at 2.68 to 2.92 Å, where Sr had 6 S at 2.94 Å, and lies 0.5 Å off the site, and 2 S atoms have moved 1.0 Å towards the defect's site, and two S have formed a bond of 2.15 Å.", "That near the valence-band top, and at so high a charge, (+2/0) may not lie in the gap at all, given the error of the correction for the cell's size."], "on_the_method": {"known_error": "This sort of defect wasn't checked systematically, but donors' levels deeper than 0.1 eV were 0.4 eV from measured ones on average, and anion vacancies' 0.2 eV."}}, "run_times": {"this_property": ["Our DFT code, r²SCAN DFPT permittivity and Born charges with their ground state (12 atoms, 36 k-points, further k-points of its own for the field's response): 18 s on 16 vCPUs (AMD EPYC).", "Our DFT code, RPA@r²SCAN dielectric matrix at one q-point with its ground state (12 atoms, 3 k-points, 1,194 empty bands, 150 eV screening cutoff): 31 s on 16 vCPUs (Intel Xeon).", "Our DFT code, DD-RSH-CAM single point (12 atoms, 36 k-points): 68 s on 16 vCPUs (Intel Xeon).", "Our DFT code, DD-RSH-CAM's screened stand-in single point with band energies (12 atoms, 36 k-points, bands at 1 k-point): 73 s on 16 vCPUs (Intel Xeon).", "Our DFT code, r²SCAN single point (12 atoms, 36 k-points): 7 s on 4 vCPUs (AMD EPYC).", "Our DFT code, HSE06 single point with band energies (12 atoms, 36 k-points, bands at 1 k-point): 30 s on 16 vCPUs (AMD EPYC).", "Our DFT code, r²SCAN single point with band energies (12 atoms, 4×4×4 k-mesh, bands at 4 k-points): 8 s on 4 vCPUs (AMD EPYC).", "Our DFT code, r²SCAN DFPT Γ-point phonons, permittivity and Born charges with their ground state (12 atoms, 36 k-points, further k-points of its own for the field's response): 26 s on 16 vCPUs (AMD EPYC).", "pydefect, finite-size charge corrections, 17 runs: 2 to 4 s each on 4 vCPUs, summing to 55 s.", "Its runs, timed or not, include those on the perfect crystal, and the semilocal search for the defect's structures."]}}